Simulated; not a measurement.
{"formula": "Co2NbAl", "space_group": "Fm-3m", "property": "surface energy and work function", "of": {"face": "(1 1 1)", "termination": "half a plane of Al, with Co at 0.86 Å beneath it as cut"}, "method": {"name": "r²SCAN on a slab", "program": "dft", "known_error": "In our r²SCAN tests on four faces of Fe and Ni, work functions were 0.25 to 1.0 eV too low, and Fe's mean surface energy matched measurement; other magnets' are untested."}, "notes": ["The slab was started in the crystal's magnetic order, and no other was tried at the face.", "The surface stress is rough: in our test on one face of a metal, it went from 0.8 to 1.9 N/m with the mesh and the thickness.", "The moments are sizes, for each element's outermost atoms, however deep those lie. Each is within a sphere whose radius is about 0.4 of its atom's shortest bond, so a change in that bond at the face changes the value by that alone.", "The cut leaves half of one plane on each side, and a face that ends in a whole plane can have very different values.", "The cut breaks 26.2 Co–Al (2.57 Å), 19.7 Co–Co (2.97 Å), 19.7 Nb–Al (2.97 Å) and 13.1 Co–Nb (2.57 Å) bonds per nm², for the two new faces together.", "The slab is bare and stoichiometric. A learned potential (PET-OMat) chose its cut and starting positions, from which r²SCAN relaxed it. A reconstruction may have been missed, and no other thickness was tried.", "The remaining notes are on the crystal's structure and ground state.", "r²SCAN can give a metal moments that are too large, or that the real one lacks, and can choose the wrong order."], "structure": {"cell": {"a": 5.935}, "sites": [["Co", "8c", 0.25, 0.25, 0.25], ["Nb", "4a", 0, 0, 0], ["Al", "4b", 0.5, 0.5, 0.5]], "relaxed_in": "r²SCAN", "starting_structure": "a calculated one from the Materials Project", "slab": {"atoms": 24, "thickness_A": 10.3, "surface_cell": {"a": 4.2, "b": 7.27, "gamma": 90.0}}}, "values": {"surface_energy_J_per_m2": 2.99, "work_function_eV": 4.55, "tensile_surface_stress_averaged_over_directions_N_per_m": 1.6, "outer_atoms_move_out_from_slab_middle_A": {"Al": -0.15}, "moment_within_spheres_of_topmost_atoms_μB": {"Co": 1.23}, "their_moment_within_spheres_in_the_crystal_μB": {"Co": 1.2}}, "ground_state": {"method": "r²SCAN", "program": "dft", "energy_above_hull_meV_per_atom": 0, "magnetic_order": "ferromagnetic"}, "notes_on_the_results": {"notes": ["Another cut of this face gives 2.99 J/m², as the mean of its two sides."]}, "run_times": {"this_property": ["The learned potential PET-OMat, first guess at the structure, which DFT may not use (4 atoms): 7 s on 4 vCPUs (Intel Xeon).", "The learned potential PET-OMat, screening and relaxations of candidate slabs, 3 runs (at most 96 atoms): from 21 s (1 face) to 47 s (7 faces) on 16 vCPUs, summing to 92 s.", "r²SCAN relaxation in a fixed cell (20 atoms, 63 k-points, spin-polarised, cell with vacuum, 5 steps): 68 s on 4 vCPUs (AMD EPYC 9R45).", "r²SCAN relaxation in a fixed cell, 4 runs (spin-polarised, cell with vacuum): from 20 s (12 atoms, 81 k-points, 5 steps) to 91 s (24 atoms, 45 k-points, 6 steps) on 16 vCPUs, summing to 3.3 min.", "r²SCAN single point, 5 runs (spin-polarised): from 48 s (4 atoms, 3,211 k-points) to 4.4 min (8 atoms, 1,976 k-points) on 4 vCPUs, summing to 13 min.", "r²SCAN single point, 5 runs (spin-polarised): from 21 s (12 atoms, 169 k-points, cell with vacuum) to 90 s (32 atoms, 100 k-points, cell with vacuum) on 16 vCPUs, summing to 4.0 min.", "Together these used 3.3 vCPU-hours.", "These runs were for 5 cuts of its faces together."]}}